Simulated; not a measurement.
{"formula": "CaAl2Si2O8", "space_group": "P-1", "property": "band gap", "method": {"name": "HSE06, without phonons or spin–orbit coupling, but for the values that name the coupling", "program": "dft"}, "notes": ["Coordinates of k are in the reciprocal axes of the conventional cell.", "The remaining notes are on the crystal's structure and ground state.", "A crystal with this formula and space group has been made, but this one began from another, predicted structure, and needn't have the same arrangement of atoms."], "values": {"band_gap_eV": 6.64, "gap_type": "indirect", "valence_top_at": "zone-boundary point k = (0.5, 0, −0.5)", "conduction_bottom_at": "Γ", "least_direct_gap_eV": 6.74, "least_direct_gap_at": "Γ", "band_gap_with_spin_orbit_eV": 6.64}, "structure": {"cell": {"a": 7.081, "b": 7.599, "c": 7.709, "alpha": 113.82, "beta": 108.28, "gamma": 99.07}, "sites": [["Ca", "2i", 0.1025, 0.253, 0.3264], ["Al", "2i", 0.2104, 0.846, 0.1696], ["Al", "2i", 0.313, 0.581, 0.8048], ["Si", "2i", 0.2346, 0.1789, 0.8017], ["Si", "2i", 0.371, 0.7998, 0.5603], ["O", "2i", 0.0234, 0.1032, 0.8297], ["O", "2i", 0.1594, 0.7087, 0.9085], ["O", "2i", 0.2055, 0.3121, 0.6802], ["O", "2i", 0.2576, 0.9624, 0.6595], ["O", "2i", 0.2759, 0.5975, 0.5733], ["O", "2i", 0.3099, 0.7372, 0.3204], ["O", "2i", 0.3756, 0.1048, 0.3003], ["O", "2i", 0.4274, 0.3123, 0.0242]], "relaxed_in": "r²SCAN", "starting_structure": "a calculated one from the Alexandria database"}, "ground_state": {"method": "r²SCAN", "program": "dft", "energy_above_hull_meV_per_atom": 19, "band_gap_eV": 5.52, "magnetic_order": "none"}, "notes_on_the_results": {"notes": ["Spin–orbit coupling doesn't change the gap in r²SCAN on this structure, and so is taken not to change HSE06's.", "The remaining notes are on the crystal's structure and ground state.", "Another structure of this formula, one from the Materials Project in space group P-3c1, lies 19 meV per atom below the crystal."], "on_the_method": {"known_error": "In our tests on 19 crystals other than halides to which it gave over 6 eV, HSE06 missed the measured gap, mostly an edge of absorption, by 0.65 eV on average, and was usually too narrow."}}, "run_times": {"this_property": ["HSE06 single point with band energies (26 atoms, 3×3×3 k-mesh, bands at 8 k-points): 23 s on 16 vCPUs (AMD EPYC).", "r²SCAN+SOC single point with band energies (26 atoms, 36 k-points, with a search for the band edges over many further k-points): 20 s on 16 vCPUs (AMD EPYC).", "Together these used 11 vCPU-minutes.", "Of these, the runs added for a study of the band edges with spin–orbit coupling (methods run: r²SCAN+SOC) used 5.3 vCPU-minutes.", "A calculation may also rest on runs that weren't added for it."]}}